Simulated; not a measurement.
{"formula": "MgAg5Zn6", "space_group": "Immm", "property": "orbital make-up of the electronic states", "method": {"name": "r²SCAN, with Löwdin's projections of the states", "program": "our DFT code", "known_error": "In our tests on 61 crystals, our DFT code and VASP agreed within 0.05 eV on a centre and 1 point on a share nine times in ten, but another choice of orbitals often changes a share by 10 to 60% of itself, and typically moves a centre by 0.1 eV, or by 0.3 for an early metal's d and 0.7 for a metal's p."}, "notes": ["Our DFT code projects the states on free atoms' orbitals, made orthogonal by Löwdin's method, and our own script averages over energy, so counts and shares are approximate.", "A shell's centre is the mean energy of the middle 80% of its filled states, over all its element's atoms, and its marks are the means around their 10% and 90% points. Its count includes its share of the bonds, so a formally empty shell has one too.", "In our tests against measurement (in arXiv:1505.05245 and arXiv:2007.11150), r²SCAN put the d states of Zn and Cd 1.6 to 3.2 eV too high.", "Energies are from the Fermi level, and states are counted down to −12 eV, or −17 for Zn 3d. A shell may have gaps between its marks, so its centre is a mean and needn't be a level. Weight in a distant band can pull a mark far out, and the centre too.", "Densities of states are of both spins, and are converged to about 5%, except beside narrow peaks and in dips. Those at the Fermi level are averaged over about 0.1 eV, so beside a steep edge they take in its tail."], "caution": "Some of these results are doubtful; see the notes after them.", "structure": {"cell": {"a": 4.213, "b": 7.111, "c": 12.585}, "sites": [["Mg", "2a", 0, 0, 0], ["Ag", "2d", 0.5, 0, 0.5], ["Ag", "4i", 0, 0, 0.3286], ["Ag", "4j", 0.5, 0, 0.1595], ["Zn", "4h", 0, 0.2368, 0.5], ["Zn", "8l", 0, 0.2575, 0.1695]], "relaxed_in": "r²SCAN", "starting_structure": "a calculated one from the Alexandria database"}, "values": {"filled_shells": {"Ag 4d": {"electrons_per_atom": 9.9, "centre_eV": -5.49, "lower_mark_eV": -6.9, "upper_mark_eV": -4.5}, "Zn 3d": {"electrons_per_atom": 10.0, "centre_eV": -7.89, "lower_mark_eV": -8.2, "upper_mark_eV": -7.1}}, "states_at_the_fermi_level_per_eV_per_atom": 0.24, "mean_states_per_eV_per_atom_in_ranges_from_the_fermi_level": {"−1.5 to 0 eV": 0.26, "−0.3 to 0 eV": 0.23, "0 to 0.3 eV": 0.23, "0 to 1.5 eV": 0.24}, "shares_at_the_fermi_level_percent": {"Ag 4d": 6, "Zn 3d": 1, "the rest": 93}, "states_at_the_fermi_level_per_eV_per_atom_of_its_element": {"Ag 4d": 0.033, "Zn 3d": 0.004}}, "ground_state": {"method": "r²SCAN", "program": "our DFT code", "energy_above_hull_meV_per_atom": 42, "magnetic_order": "none"}, "notes_on_the_results": {"notes": ["Within 1.5 eV of the Fermi level the density of states, per eV and atom and averaged over about 0.1 eV, is highest (0.29) at the lower end of that range. Within 1.5 eV of the Fermi level it is lowest (0.21) at +0.40 eV.", "The rest of the states lies in shells that aren't named, such as most elements' outer s, or in no orbital, as between the atoms. At the Fermi level it is so large that the named shells are a poor description. Most metals' empty p shells aren't projected on, so their neighbours' counts and shares take in part of that weight."]}, "run_times": {"this_property": ["Our DFT code, r²SCAN single point with density of states (12 atoms, 9×9×9 k-mesh, 17×17×17 k-mesh for the density of states): 2.5 min on 16 vCPUs (Intel Xeon)."]}}